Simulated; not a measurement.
{"formula": "Hf4V2C3S3", "space_group": "C2/c", "property": "magnetic ground state among collinear orders", "method": {"name": "r²SCAN", "program": "dft", "known_error": "On metals of V to Ni other than oxides and halides in our tests, it told rightly whether a magnet has a net moment or is an antiferromagnet in 82 of 96, made strong magnets' net moments 14% too large on average, and gave moments to 13 of 22 that have no magnetic order. Its competing phases and elements may have used any of our builds. Put on one zero, their energies agreed within 0.13 meV per atom in nine of ten, but about one magnetic run in fifty ended in another state."}, "notes": ["The moments are spins alone, and a site's is that within a sphere whose radius is about 0.4 of its atom's shortest bond.", "A label such as Hf1 counts that element's sites, in the structure's order.", "The values with spin–orbit coupling rest on a further run, with no atom moved and the spins started along c. All the others leave it out.", "Plain r²SCAN's moments in the antiferromagnetic metals that we tested were about right where the measured ones are large, but 1 to 2 μB too high where those are about 2 μB or less. Plain r²SCAN also gives moments, small or large, to many metals that have no magnetic order."], "caution": "Some of these results are doubtful; see the notes after them.", "structure": {"cell": {"a": 9.976, "b": 5.729, "c": 12.138, "beta": 105.79}, "sites": [["Hf", "8f", 0.1168, 0.0864, 0.1016], ["Hf", "8f", 0.2178, 0.0814, 0.3986], ["V", "8f", 0.0504, 0.4178, 0.9093], ["C", "4c", 0.25, 0.25, 0], ["C", "8f", 0.0827, 0.2535, 0.4997], ["S", "4e", 0, 0.8977, 0.25], ["S", "8f", 0.157, 0.4261, 0.2491]], "relaxed_in": "r²SCAN", "starting_structure": "a calculated one from the Open Quantum Materials Database"}, "values": {"magnetic_order": "antiferromagnetic", "kind_of_order_is_decided_in_this_method": true, "net_moment_μB_per_formula_unit": 0.0, "site_moments_μB": {"Hf1": [0.04, -0.04], "V": [1.11, -1.11], "C2": [0.03, -0.03]}, "with_spin_orbit": {"sizes_of_spin_moments_μB": {"V": 1.09}}, "without_it_on_the_same_k_points": {"sizes_of_spin_moments_μB": {"V": 1.09}}, "list_of_orders": [{"order": "the ground state's order (spins opposed in none of the V–V pairs at 2.81 Å, none at 3.67 Å and all at 4.52 Å)", "energy_meV_per_magnetic_atom": -7.1}, {"order": "parallel spins", "energy_meV_per_magnetic_atom": 0}, {"order": "spins opposed in none of the V–V pairs at 2.81 Å, all at 3.67 Å and all at 4.52 Å", "energy_meV_per_magnetic_atom": 3.2}, {"order": "spins opposed in none of the V–V pairs at 2.81 Å, all at 3.67 Å and none at 4.52 Å", "energy_meV_per_magnetic_atom": 16.9}, {"order": "spins opposed in all of the V–V pairs at 2.81 Å, all at 3.67 Å and half at 4.52 Å", "energy_meV_per_magnetic_atom": 16.9}]}, "ground_state": {"method": "r²SCAN", "program": "dft", "energy_above_hull_meV_per_atom": 80}, "notes_on_the_results": {"notes": ["By their coarse meshes of k-points, the list's energies can be several meV off.", "Spins are parallel out to 3.72 Å, and opposed in all of the V–V pairs at 4.43 Å and in none at 5.47 Å. The spins form (102) layers 1.2 Å apart, two up and two down.", "This is the lowest state found from 13 collinear starts. The list's distances and energies, per V, are from rougher runs with fewer k-points, on the structure relaxed from parallel spins. With the two compared states relaxed and with the full k-points, this state lies 12.6 meV per V below parallel spins. The list leaves out further states, from +33 up."]}}